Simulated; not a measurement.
{"formula": "LiB3O5", "space_group": "Pna2_1", "property": "an insulator's quasiparticle gap, as photoemission measures it", "method": {"name": "G₀W₀, starting from the crystal as relaxed in r²SCAN", "program": "dft", "settings": {"start": "r²SCAN"}, "as_run": ["G₀W₀ from r²SCAN, by the DFT code, on the structure that r²SCAN relaxed in the DFT code, with the screening's full dependence on frequency and without spin–orbit coupling or phonons."], "by_quantity": ["band gap, least direct gap: G₀W₀ from r²SCAN"], "in_general": "One step of many-body perturbation theory corrects a starting functional's band edges for screened exchange and correlation. Excitons, phonons and spin–orbit coupling, which usually lower absorption edges, are left out. Started from r²SCAN it averaged 0.1 eV above 24 simple solids' measured gaps, and started from HSE06 0.3, scattering by 0.2. From r²SCAN, shallow filled d levels left gaps too narrow, by 1.4 eV in CuCl and 0.5 in ZnO, probably partly because our basis is incomplete. The DFT code calculates the quasiparticle levels. Our own scripts extrapolate them in plane waves and k-points, interpolate the corrections onto the crystal's denser bands, and for heavy atoms may estimate spin–orbit coupling from its effect in r²SCAN.", "caveats": ["Leaving out phonons usually makes such a gap too wide, but G₀W₀ itself can fall short here, and the two errors then partly cancel: against measured gaps with the phonons' narrowing removed, G₀W₀ from r²SCAN was 0.3 eV too narrow in MgO and 0.9 in LiF."]}, "notes": ["G₀W₀ from r²SCAN, by the DFT code, on the structure that r²SCAN relaxed in the DFT code, with the screening's full dependence on frequency and without spin–orbit coupling or phonons.", "Leaving out phonons usually makes such a gap too wide, but G₀W₀ itself can fall short here, and the two errors then partly cancel: against measured gaps with the phonons' narrowing removed, G₀W₀ from r²SCAN was 0.3 eV too narrow in MgO and 0.9 in LiF."], "structure": {"cell": {"a": 8.384, "b": 7.346, "c": 5.188}, "sites": [["Li", "4a", 0.0826, 0.0684, 0], ["B", "4a", 0.0093, 0.6647, 0.1367], ["B", "4a", 0.1576, 0.7486, 0.7589], ["B", "4a", 0.1949, 0.4422, 0.9405], ["O", "4a", 0.0589, 0.7986, 0.9628], ["O", "4a", 0.0853, 0.5032, 0.141], ["O", "4a", 0.1164, 0.2941, 0.7932], ["O", "4a", 0.1601, 0.8733, 0.5635], ["O", "4a", 0.2405, 0.5901, 0.7595]], "relaxed_in": "r²SCAN", "starting_structure": "a measured one from the Crystallography Open Database"}, "values": {"band_gap_by_G₀W₀_from_r²SCAN_in_eV": 10.01, "least_direct_gap_by_G₀W₀_from_r²SCAN_in_eV": 10.01, "excess_of_the_least_direct_gap_over_the_band_gap_by_G₀W₀_from_r²SCAN_in_eV": 0}, "notes_on_the_results": {"notes": ["Band gap by G₀W₀: 10.01 eV, direct, at Γ. Other k-points, in another valley or along a flat band, lie so near an edge in energy that whether the gap is direct is too close to tell. Taken at face value, the valence band is 0.02 eV lower at a point near k = (0, 0.33, 0) than at Γ. Here k is in the reciprocal axes of the conventional cell.", "In r²SCAN, G₀W₀'s two edge states lie 7.16 eV apart. With bare exact exchange in place of r²SCAN's exchange and correlation they would lie 17.0 eV apart, so screening takes back 7.0 eV. The quasiparticles' weights Z are 0.82 at the top and 0.87 at the bottom.", "Convergence: 24 k-points, with the screening and the empty bands cut off at 100 eV, give an unconverged 9.36 eV. Extrapolating the mesh, from 12 and 24 points, changes that by 0.00 eV. Extrapolating the basis, by runs with harder PAW files and cutoffs of up to 260 eV on a coarser mesh, and by a remainder that is fitted to higher cutoffs in small cells, changes it by +0.65 eV. The numerical error is about ±0.10 eV, mostly from the basis."], "on_the_method": {"caveats": ["The numerical error is about ±0.10 eV, mostly from the basis."], "uncertainty_of_the_calculation": {"band gap": "0.1 eV"}}}, "run_times": {"this_calculation": ["G₀W₀@r²SCAN quasiparticle energies with their ground state, 4 runs (36 atoms): from 2.3 min (2 k-points, 810 bands, 100 eV screening cutoff) to 18 min (2 k-points, 1,622 bands, 165 eV screening cutoff) on 4 vCPUs, summing to 39 min.", "G₀W₀@r²SCAN quasiparticle energies with their ground state, 2 runs (36 atoms): 17 min (2 k-points, 3,126 bands, 260 eV screening cutoff) and 25 min (24 k-points, 810 bands, 100 eV screening cutoff) on 16 vCPUs (Intel Xeon).", "r²SCAN single point with band energies (36 atoms, 45 k-points, bands at 10 k-points): 13 s on 16 vCPUs (Intel Xeon).", "Together these used 14 vCPU-hours."]}}